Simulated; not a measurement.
{"material": "amorphous SiO₂/largely crystalline HfO₂ with an oxide layer of 50% Tc and 50% Y, at 3.6×10¹⁴ cations/cm²", "family": "thinner and thicker dipole layers between amorphous silica and largely crystalline hafnia", "design": {"dopant": "Tc", "codopant": "Y", "share": 50, "cations": 4}, "added_cations_1e14_per_cm2": {"Tc": 1.81, "Y": 1.81}, "method": "Learned potentials made this structure. NEP89 quenched the two films, and PET-MAD relaxed them, and then, with every mass set to 25 u, melted the middle of the stack at 5000 K, held it at 3200 K for 4.5 ps, cooled it to 1400 K in 9 ps and then to 100 K, and relaxed it. r²SCAN at 500 eV (PAW, Γ point, dipole correction) then relaxed it for up to 12 steps, towards 0.12 eV/Å. Atoms tagged 0 stayed where the potentials put them, and those tagged 2 moved as one body. The undoped stacks' and crystalline oxides' values were calculated beforehand in the DFT code, with the same PAW files. A threshold shift is the vacuum step of a blank, which is the same stack with a layer of HfO₂, less this stack's. In trials with Tc alone, at eight cations a cell, no chain of bonds joined the silica to the hafnia in 8 of 11 cells. The shift of such a cell is that of two separate faces with the oxide between them, and not of a bonded gate stack. The blank's layer has as many cations as this one. What HSE06 adds to the blank is taken from a blank with eight. No cell was tested for whether bonds still join the silica to the hafnia.", "check_against_measurements": "At this dose the method failed its check. With La, Al and Y, mean shifts from the blank were 0.165 V off, where predicting no shift gives 0.166, though the three came out in the measured order. From the stack with no layer, which wasn't the check's zero, they were 0.05 V off. The measured values were interpolated or scaled from other doses, and the other elements and quantities are unchecked at this one. No measured shift was compared for Tc. Measured with Y alone, in other stacks: −0.14 V for 0.1 nm of its oxide, and −0.22 V for 0.7 nm (Zheng et al., IEEE Transactions on Electron Devices, 2022).", "limits": "There is no silicon channel, gate metal or fixed charge, and the layer was put at the interface by hand. The potentials have no explicit long-range electrostatics. PET-MAD's energies favour large dipoles more than r²SCAN's do, so it probably exaggerates differences between layers. The slab's free faces can set its gap. The melt's height is fixed by an assumed volume for each oxide, which the added thickness mostly repeats.", "note": "This is one small glass. Its step scatters from glass to glass by 0.6 to 1.2 V, depending on the layer, so only the mean of many is a prediction. A state's shares are as the DFT code divides it among the atoms, and another division would give other shares.", "zero_of_the_shifts": "The blank only adds HfO₂ to HfO₂, which should shift nothing, yet its vacuum step lies 0.21 ± 0.05 V from that of the stack with no layer, for an unknown cause. So the zero of these shifts is unsure by about that much, and those from the blank were mostly more negative than the measured ones.", "threshold_shift_of_all_cells_V": {"mean": -0.266, "standard_error": 0.083, "cells": 114, "mean_from_the_stack_with_no_layer": -0.044}, "r2SCAN": {"vacuum_step_hafnia_less_silica_eV": -1.629, "slab_gap_eV": 1.171, "highest_filled_state_shares": {"O": 0.95, "Si": 0.01, "Hf": 0.03, "Y": 0.01, "Tc": 0.0}, "lowest_empty_state_shares": {"O": 0.46, "Si": 0.0, "Hf": 0.01, "Y": 0.02, "Tc": 0.51}, "threshold_shift_V": 0.031, "largest_force_left_eV_per_angstrom": 0.117, "dopants": {"Tc": {"effective_coordination_number": 4.02, "oxygen_bond_angstrom": 1.735, "share_of_its_oxygens_on_Si": 0.11, "share_of_its_oxygens_on_Hf": 0.44}, "Y": {"effective_coordination_number": 4.27, "oxygen_bond_angstrom": 2.197, "share_of_its_oxygens_on_Si": 0.5, "share_of_its_oxygens_on_Hf": 0.5}}, "Si_O_Si_bridges": 44, "oxygens_on_one_Si": 8, "O_O_bonds": 0}, "structure_from_the_learned_potentials": {"cell_angstrom": [10.5, 10.5, 29.0], "elements": "O O Si O O Si O Si Si O O O Si O O O O O O O O O O Si O O O O O Si Si O Si Si O O O O Si O O O O Si Si O Si Si Si O O Si Si O Si O O O Si O O O Si O Si O O Si O O O Si O O Hf O O O Hf O Hf O O O O O O Hf O O Hf O O O O O Hf O Hf O Hf O Hf O Hf Hf O Hf Hf Hf O Hf O O Hf O O Hf O Hf O Hf O O O O O O O O Hf Hf O Hf O O O O Hf O Hf O O O Y Y O Tc O O Tc O O O O O O O", "tags": "10111001000001111011110001100110010111100010001010000010110100100001101012122121121112211211112112221122221222212121212211221221111211122221121211111111111111", "positions_angstrom": [[6.687, 7.513, 11.433], [4.267, 9.809, 8.962], [1.972, 1.113, 12.058], [9.062, 0.732, 16.246], [0.361, 1.613, 11.909], [1.011, 0.326, 6.914], [6.202, 9.382, 7.041], [7.576, 10.498, 12.306], [4.406, 6.244, 7.383], [1.91, 1.123, 5.813], [3.037, 5.492, 7.774], [6.726, 3.792, 5.354], [10.164, 8.204, 6.802], [1.114, 6.392, 10.13], [6.117, 9.867, 12.536], [2.228, 10.11, 12.726], [8.897, 8.679, 15.935], [7.624, 4.59, 7.772], [2.3, 8.862, 10.468], [6.172, 7.639, 13.958], [2.557, 2.196, 13.066], [2.576, 0.923, 10.52], [8.337, 10.475, 8.032], [10.288, 6.881, 9.343], [7.386, 8.302, 9.08], [2.009, 3.994, 9.55], [8.401, 9.518, 11.286], [5.408, 3.419, 7.635], [9.9, 5.67, 8.337], [2.67, 8.68, 12.056], [5.777, 8.281, 12.558], [10.489, 1.35, 7.62], [3.357, 1.663, 6.34], [1.686, 5.014, 10.767], [8.288, 2.269, 6.7], [0.584, 4.296, 11.696], [2.889, 5.349, 11.802], [3.107, 4.049, 16.26], [7.916, 8.122, 10.592], [9.252, 4.658, 5.85], [2.946, 2.609, 7.621], [0.332, 9.541, 6.189], [4.228, 8.27, 12.128], [2.288, 4.052, 7.949], [7.985, 3.82, 6.382], [8.599, 2.178, 9.336], [7.743, 2.646, 10.62], [4.647, 9.438, 7.421], [2.748, 10.125, 9.53], [0.233, 6.815, 6.167], [1.908, 10.267, 8.139], [6.268, 4.406, 8.625], [8.918, 1.454, 7.938], [4.84, 5.424, 6.017], [9.148, 10.076, 15.092], [10.433, 8.205, 8.416], [1.989, 7.504, 12.943], [6.585, 3.678, 10.056], [7.622, 9.087, 7.695], [9.171, 7.109, 10.489], [4.16, 0.255, 6.568], [5.475, 5.844, 8.592], [10.21, 3.075, 12.217], [4.175, 7.852, 7.174], [10.364, 5.351, 6.805], [8.543, 8.26, 6.642], [1.026, 4.237, 6.948], [2.665, 6.023, 13.288], [4.002, 6.023, 14.191], [4.233, 2.712, 5.424], [7.254, 1.39, 11.515], [5.255, 3.833, 6.039], [8.476, 6.326, 18.17], [6.652, 0.78, 23.586], [9.664, 4.397, 18.276], [6.655, 4.279, 23.596], [1.401, 0.777, 23.587], [8.332, 3.727, 16.574], [2.696, 9.52, 23.218], [0.999, 7.649, 16.2], [6.757, 5.877, 19.22], [9.422, 2.527, 21.827], [2.072, 1.01, 16.104], [7.82, 1.096, 19.029], [10.031, 3.217, 13.899], [9.094, 7.779, 23.639], [6.7, 6.026, 21.634], [1.692, 5.742, 16.277], [7.408, 4.275, 14.232], [6.697, 9.529, 21.629], [1.837, 6.27, 19.523], [5.418, 4.389, 19.952], [0.162, 0.639, 20.023], [2.883, 7.966, 19.671], [6.701, 2.536, 21.632], [0.62, 9.66, 17.748], [9.53, 0.631, 18.173], [1.449, 6.023, 21.634], [2.699, 2.523, 23.22], [6.653, 7.78, 23.588], [1.721, 9.547, 19.592], [0.196, 4.316, 20.011], [7.948, 9.526, 23.213], [4.169, 9.522, 21.827], [0.035, 0.777, 22.113], [7.949, 2.525, 23.217], [0.186, 10.005, 14.573], [7.949, 6.026, 23.22], [2.698, 6.021, 23.222], [0.034, 7.776, 22.114], [3.842, 7.773, 23.644], [4.156, 4.275, 17.948], [3.847, 4.272, 23.646], [2.999, 6.102, 17.808], [5.283, 7.774, 22.117], [0.32, 7.802, 19.85], [4.171, 6.024, 21.834], [1.525, 2.4, 19.567], [1.4, 7.773, 23.59], [0.038, 4.277, 22.117], [7.9, 4.044, 19.253], [6.775, 9.677, 19.534], [9.093, 0.774, 23.638], [9.42, 9.527, 21.821], [6.037, 10.397, 15.396], [3.841, 0.768, 23.64], [1.451, 2.533, 21.633], [9.168, 5.961, 15.107], [2.646, 0.803, 19.323], [2.678, 4.039, 19.337], [1.599, 9.671, 15.842], [5.288, 4.276, 22.121], [8.575, 9.218, 18.645], [6.448, 2.532, 19.456], [3.625, 8.976, 15.809], [4.174, 2.526, 21.833], [1.447, 9.524, 21.63], [9.097, 4.274, 23.64], [5.283, 0.774, 22.114], [6.121, 7.767, 19.784], [9.755, 7.846, 17.588], [1.404, 4.276, 23.595], [5.27, 2.636, 17.923], [9.421, 6.026, 21.83], [1.812, 2.802, 15.002], [5.854, 5.957, 15.124], [10.484, 2.455, 18.204], [8.954, 4.296, 15.052], [5.573, 0.747, 20.102], [5.329, 9.893, 17.973], [5.269, 9.273, 16.358], [8.75, 3.4, 11.625], [1.608, 5.257, 14.254], [5.765, 5.483, 17.501], [6.163, 7.832, 16.516], [0.452, 6.015, 18.006], [0.261, 4.227, 16.269], [8.312, 0.05, 13.755]]}, "structure_after_r2SCAN": {"cell_angstrom": [10.5, 10.5, 29.0], "elements": "O O Si O O Si O Si Si O O O Si O O O O O O O O O O Si O O O O O Si Si O Si Si O O O O Si O O O O Si Si O Si Si Si O O Si Si O Si O O O Si O O O Si O Si O O Si O O O Si O O Hf O O O Hf O Hf O O O O O O Hf O O Hf O O O O O Hf O Hf O Hf O Hf O Hf Hf O Hf Hf Hf O Hf O O Hf O O Hf O Hf O Hf O O O O O O O O Hf Hf O Hf O O O O Hf O Hf O O O Y Y O Tc O O Tc O O O O O O O", "tags": "10111001000001111011110001100110010111100010001010000010110100100001101012122121121112211211112112221122221222212121212211221221111211122221121211111111111111", "positions_angstrom": [[6.635, 7.466, 11.348], [4.267, 9.809, 8.962], [1.979, 1.176, 12.013], [8.931, 0.988, 15.998], [0.364, 1.64, 11.836], [1.011, 0.326, 6.914], [6.202, 9.382, 7.041], [7.424, 10.517, 12.169], [4.406, 6.244, 7.383], [1.91, 1.123, 5.813], [3.037, 5.492, 7.774], [6.726, 3.792, 5.354], [10.164, 8.204, 6.802], [1.137, 6.416, 10.097], [5.985, 9.834, 12.375], [2.247, 10.174, 12.718], [8.769, 8.909, 15.749], [7.624, 4.59, 7.772], [2.218, 8.93, 10.431], [6.054, 7.612, 13.818], [2.538, 2.283, 13.005], [2.614, 0.964, 10.498], [8.337, 10.475, 8.032], [10.288, 6.881, 9.343], [7.386, 8.302, 9.08], [2.038, 3.99, 9.552], [8.329, 9.503, 11.264], [5.408, 3.419, 7.635], [9.9, 5.67, 8.337], [2.598, 8.734, 11.998], [5.682, 8.247, 12.414], [10.489, 1.35, 7.62], [3.357, 1.663, 6.34], [1.672, 5.027, 10.732], [8.288, 2.269, 6.7], [0.505, 4.319, 11.584], [2.848, 5.394, 11.799], [2.87, 4.182, 16.172], [7.902, 8.092, 10.577], [9.252, 4.658, 5.85], [2.946, 2.609, 7.621], [0.332, 9.541, 6.189], [4.121, 8.198, 12.03], [2.288, 4.052, 7.949], [7.985, 3.82, 6.382], [8.599, 2.178, 9.336], [7.681, 2.637, 10.57], [4.647, 9.438, 7.421], [2.754, 10.164, 9.511], [0.233, 6.815, 6.167], [1.908, 10.267, 8.139], [6.268, 4.406, 8.625], [8.918, 1.454, 7.938], [4.84, 5.424, 6.017], [9.012, 10.288, 14.897], [10.433, 8.205, 8.416], [1.835, 7.594, 12.855], [6.554, 3.702, 10.054], [7.622, 9.087, 7.695], [9.175, 7.102, 10.498], [4.16, 0.255, 6.568], [5.475, 5.844, 8.592], [10.17, 3.083, 12.138], [4.175, 7.852, 7.174], [10.364, 5.351, 6.805], [8.543, 8.26, 6.642], [1.026, 4.237, 6.948], [2.508, 6.13, 13.224], [3.702, 6.234, 14.319], [4.233, 2.712, 5.424], [7.08, 1.373, 11.352], [5.255, 3.833, 6.039], [8.312, 6.581, 17.968], [6.462, 1.042, 23.322], [9.463, 4.645, 18.05], [6.465, 4.541, 23.332], [1.211, 1.04, 23.323], [8.108, 4.071, 16.371], [2.506, 9.782, 22.954], [0.881, 7.852, 15.964], [6.592, 6.138, 19.006], [9.232, 2.79, 21.563], [1.933, 1.135, 15.944], [7.64, 1.348, 18.728], [9.974, 3.283, 13.798], [8.904, 8.041, 23.375], [6.51, 6.288, 21.37], [1.572, 5.946, 16.066], [7.408, 4.33, 13.939], [6.507, 9.791, 21.365], [1.67, 6.529, 19.283], [5.226, 4.641, 19.704], [-0.011, 0.901, 19.758], [2.701, 8.234, 19.418], [6.511, 2.798, 21.368], [0.467, 9.878, 17.49], [9.369, 0.864, 17.922], [1.259, 6.286, 21.37], [2.509, 2.785, 22.956], [6.463, 8.043, 23.324], [1.559, 9.826, 19.327], [-0.002, 4.569, 19.765], [7.758, 9.788, 22.949], [3.979, 9.784, 21.563], [-0.155, 1.039, 21.849], [7.759, 2.788, 22.953], [0.031, 10.223, 14.328], [7.759, 6.288, 22.955], [2.508, 6.283, 22.958], [-0.156, 8.038, 21.849], [3.652, 8.036, 23.38], [3.978, 4.504, 17.812], [3.657, 4.534, 23.382], [2.868, 6.342, 17.592], [5.093, 8.036, 21.852], [0.139, 8.055, 19.563], [3.981, 6.286, 21.57], [1.33, 2.664, 19.32], [1.21, 8.035, 23.325], [-0.152, 4.539, 21.853], [7.719, 4.305, 19.044], [6.607, 9.938, 19.274], [8.903, 1.036, 23.374], [9.23, 9.79, 21.557], [5.936, 10.527, 15.119], [3.651, 1.03, 23.376], [1.261, 2.795, 21.369], [9.046, 6.157, 14.762], [2.469, 1.086, 19.087], [2.484, 4.319, 19.178], [1.472, 9.824, 15.544], [5.098, 4.538, 21.857], [8.421, 9.472, 18.419], [6.289, 2.769, 19.198], [3.514, 9.164, 15.53], [3.984, 2.788, 21.569], [1.257, 9.786, 21.366], [8.907, 4.537, 23.376], [5.093, 1.036, 21.85], [5.943, 8.031, 19.524], [9.631, 8.082, 17.408], [1.214, 4.538, 23.331], [5.116, 2.894, 17.666], [9.231, 6.288, 21.566], [1.654, 2.927, 14.878], [5.677, 6.027, 15.056], [10.299, 2.709, 17.949], [8.872, 4.486, 14.851], [5.403, 1.002, 19.835], [5.168, 10.133, 17.706], [5.14, 9.458, 16.113], [8.68, 3.338, 11.609], [1.404, 5.322, 14.083], [5.585, 5.713, 17.303], [6.016, 8.011, 16.3], [0.304, 6.227, 17.753], [0.04, 4.444, 16.045], [8.125, 0.22, 13.6]]}, "run_times": ["melt and quench of 2 cells with the learned potential PET-MAD, 64 runs (158 atoms): 2,080 to 5,128 s each on 4 vCPUs (AMD EPYC, Intel Xeon).", "r²SCAN relaxation, 128 runs (158 atoms): 125 to 677 s each on 16 vCPUs (AMD EPYC, Intel Xeon).", "HSE06 single point, 3 runs (158 atoms): 720 to 1,061 s each on 16 vCPUs (AMD EPYC)."]}